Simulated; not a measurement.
{"formula": "Zr6NbAu", "space_group": "I4/mmm", "property": "optical response and colour of a metal", "method": {"name": "r²SCAN", "program": "dft", "known_error": "In our tests on 21 metals, its reflectance near 633 nm missed the measured one by 4 percentage points in the median, but by 19 to 28 in copper, TiN and AuAl₂, and in an earlier test by 38 in VN."}, "notes": ["The spectrum is that of independent particles, without local fields or spin–orbit coupling. The free electrons' damping isn't calculated, but taken as 0.1 eV. The transitions between bands are smeared by 0.1 eV, and their lifetimes, which would smooth peaks and dips, are left out.", "A reflectance is a flat surface's at normal incidence, and the colour is that of its mirror reflection in daylight. They and ε are means over polarisations. The film is free-standing and has that mean ε, and the sunlight is AM1.5G. The sphere is far smaller than the wavelength, and a value for a range is a mean over photon energy.", "The lowest plasmon is taken as the first energy at which ε₁ rises through zero with an ε₂ under 2, or under 5 if that zero is sharp. The strongest peak of energy loss can lie far higher. Over 8 eV ε₁ often grazes zero, so the plasmon can be many eV wide, and another zero could have counted. Its energy hasn't been tested against measurement."], "structure": {"cell": {"a": 4.755, "c": 15.19}, "sites": [["Zr", "4e", 0, 0, 0.241], ["Zr", "8g", 0, 0.5, 0.1141], ["Nb", "2a", 0, 0, 0], ["Au", "2b", 0, 0, 0.5]], "relaxed_in": "r²SCAN", "starting_structure": "a calculated one from the Alexandria database"}, "values": {"unscreened_plasma_energy_of_free_electrons_eV": 3.66, "least_unscreened_plasma_energy_over_polarisations_eV": 2.84, "polarisation_of_plasmon_and_onset": "across c", "lowest_plasmon_eV": 15.41, "interband_onset_eV": null, "reflectance_percent": {"450 nm": 56, "550 nm": 63, "633 nm": 64, "650 nm": 64}, "permittivity_at_633_nm": {"ε1": -8.0, "ε2": 28}, "interband_ε2": {"0.5 eV": 116, "0.75 eV": 82, "1 eV": 44, "1.25 eV": 35, "1.5 eV": 30, "2 eV": 27, "3 eV": 15, "5 eV": 7.9}, "plasmonic_quality_−ε1/ε2_at_633_nm": 0.28, "colour_CIELAB": {"L*": 83, "a*": 0, "b*": 5, "C*": 5}, "sunlight_absorbed_by_an_opaque_piece_percent": 35, "daylight_through_a_10_nm_film_percent": 19, "width_of_hyperbolic_range_eV": 0.0, "absorption_of_a_small_sphere_in_water_um2_per_um3": {"400 to 700 nm": 14, "700 to 1350 nm": 4.1}, "mean_interband_ε2_from_800_to_2500_nm": 57}, "ground_state": {"method": "r²SCAN", "program": "dft", "energy_above_hull_meV_per_atom": 103, "magnetic_order": "none"}, "notes_on_the_results": {"notes": ["The free electrons' plasma energy is 3.66 eV (4.0 across c and 2.8 along c). The plasmon is given for light polarised across c, where the crystal conducts best. With the transitions between bands, the lowest plasmon lies at 15.41 eV, where that polarisation's ε₁ rises through zero and ε₂, with the free electrons' part, is 0.78.", "For light polarised across c, the ε₂ of the transitions between bands is already over 1 at 0.3 eV, the lowest energy that is looked at, so no onset is given. A clear window, in which it stays under 1 just above the plasmon, is looked for only where the plasmon lies under 5 eV.", "At 633 nm, depending on the polarisation, it reflects 66% across c and 61% along c, a contrast of 5 points.", "The absorption of a small sphere of it in water has no strong, clear peak between 0.5 and 5 eV, but rises to 68 μm² per μm³ by 5 eV. The sphere's plasmon needs ε₁ near −3.5 and a small ε₂."]}, "run_times": {"this_property": ["r²SCAN single point with independent-particle optics (8 atoms, 400 k-points, 200-point k-mesh for the optics, 139 bands, k·p interpolation between the k-points): 58 s on 4 vCPUs (AMD EPYC)."]}}